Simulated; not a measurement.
{"formula": "La2W3O12", "space_group": "C2/c", "property": "Seebeck coefficient against doping and temperature", "of": {"carriers": "holes"}, "method": {"name": "Boltzmann equation at a constant relaxation time, on r²SCAN's bands with spin–orbit coupling", "program": "The DFT code and BoltzTraP2 26.3.1", "known_error": "In our only tests with gaps over 1 eV in r²SCAN, on three oxides and TiCoSb, whose gaps reach 2.2 eV, it fell short of all 14 measured coefficients, typically by a third. Our checks add no k-points between the lines that a note describes, so a value can occasionally be off by several times what they show, above all where many bands cross near an edge, as in a supercell."}, "notes": ["Each mass is that of one parabolic band with as many holes and the same conductivity or Seebeck coefficient.", "The values without an axis are for grains of all orientations side by side. In so low a symmetry the axes are the conductivity's principal ones, which are found anew at each doping and temperature.", "While one sign of carrier conducts, the coefficient depends on how the relaxation time changes with energy, and not on its length. The second set of values has scattering in proportion to the density of states, which in doped crystals missed measurements by more, nearly always falling short, and sometimes had the wrong sign.", "Doping only moves the Fermi level in the static crystal's bands, which is crude at 10²¹ per cm³. Phonon drag and polarons are left out, and whether the crystal can be so doped or so heated isn't calculated.", "The remaining notes are on the crystal's structure and ground state.", "In a wide-gap oxide of Ti, V, Nb, Ta, Mo or W, the gap in r²SCAN is typically 0 to 15% below the measured edge of absorption, by our tests."], "caution": "Some of these results are doubtful; see the notes after them.", "values": {"net_doping_per_cm3": [1e+18, 1e+19, 1e+20, 1e+21], "seebeck_coefficient_microvolt_per_K": {"300 K": [728, 530, 332, 139], "600 K": [797, 599, 401, 205], "900 K": [836, 637, 439, 241]}, "seebeck_coefficient_with_scattering_by_density_of_states_microvolt_per_K": {"300 K": [690, 491, 294, 103], "600 K": [765, 566, 368, 172], "900 K": [809, 610, 412, 215]}, "seebeck_coefficient_by_axis_microvolt_per_K": {"best conducting": {"300 K": [738, 540, 342, 151], "600 K": [804, 605, 407, 210], "900 K": [835, 637, 438, 240]}, "second": {"300 K": [718, 519, 321, 125], "600 K": [null, null, null, null], "900 K": [null, null, null, null]}, "third": {"300 K": [720, 522, 324, 134], "600 K": [810, 612, 414, 222], "900 K": [862, 664, 466, 271]}}, "conductivity_over_relaxation_time_1e18_per_ohm_m_s": {"300 K": [0.0046, 0.046, 0.45, 3.8], "600 K": [0.0027, 0.027, 0.26, 2.4], "900 K": [0.0018, 0.018, 0.18, 1.7]}, "conductivity_over_relaxation_time_by_axis_1e18_per_ohm_m_s": {"best conducting": {"300 K": [0.0066, 0.066, 0.65, 5.6], "600 K": [0.0041, 0.041, 0.41, 3.7], "900 K": [0.0029, 0.029, 0.29, 2.7]}, "second": {"300 K": [0.0051, 0.051, 0.5, 4.0], "600 K": [null, null, null, null], "900 K": [null, null, null, null]}, "third": {"300 K": [0.0021, 0.021, 0.21, 1.7], "600 K": [0.0012, 0.012, 0.12, 1.1], "900 K": [0.00094, 0.0094, 0.094, 0.89]}}, "fermi_level_below_the_valence_band_top_eV": {"300 K": [-0.17, -0.11, -0.05, 0.02], "600 K": [-0.39, -0.27, -0.15, -0.03], "900 K": [-0.64, -0.46, -0.28, -0.09]}, "conductivity_mass_in_electron_masses": {"300 K": [6.1, 6.1, 6.2, 7.5], "600 K": [11, 11, 11, 12], "900 K": [15, 15, 15, 17]}, "seebeck_mass_in_electron_masses": {"300 K": [6.2, 6.1, 6.1, 5.5], "600 K": [5.3, 5.3, 5.2, 5.0], "900 K": [4.7, 4.7, 4.7, 4.5]}, "highest_power_factor_over_relaxation_time_1e10_W_per_m_K2_s": {"300 K": 8.0, "600 K": 9.9, "900 K": 9.9}, "doping_at_that_power_factor_per_cm3": {"300 K": 6e+20, "600 K": 1e+21, "900 K": 1e+21}, "seebeck_coefficient_at_that_power_factor_microvolt_per_K": {"300 K": 186, "600 K": 205, "900 K": 241}, "gap_of_these_bands_eV": 4.25}, "structure": {"cell": {"a": 7.902, "b": 11.846, "c": 11.717, "beta": 109.42}, "sites": [["La", "8f", 0.1816, 0.1264, 0.096], ["W", "4e", 0, 0.8819, 0.25], ["W", "8f", 0.1543, 0.3537, 0.5464], ["O", "8f", 0.0123, 0.0404, 0.8853], ["O", "8f", 0.0685, 0.3001, 0.9617], ["O", "8f", 0.1179, 0.2126, 0.4266], ["O", "8f", 0.1373, 0.4613, 0.4413], ["O", "8f", 0.1909, 0.2043, 0.7803], ["O", "8f", 0.219, 0.4223, 0.69]], "relaxed_in": "r²SCAN", "starting_structure": "a calculated one from the Materials Project"}, "ground_state": {"method": "r²SCAN", "program": "dft", "energy_above_hull_meV_per_atom": 0, "magnetic_order": "none"}, "notes_on_the_results": {"notes": ["The holes are so heavy that they may hop rather than move in bands, which the calculation assumes.", "The bands have a gap of 4.25 eV, against a gap of 4.28 eV without spin–orbit coupling. r²SCAN puts empty f bands too low and filled ones too high, so these results would be unreliable if the narrow f bands of La lay near a band edge, which this calculation doesn't tell.", "Within 0.3 eV of their top, the valence bands have maxima at the zone-boundary point k = (0, 1, 0) (one valley), at the zone-boundary point k = (0.5, 0.5, −0.5) (one valley, 0.01 eV lower), at a point near k = (0.62, 0.02, −0.67) (2 valleys, 0.06 eV lower), at the zone-boundary point k = (0.5, 0.5, 0) (one valley, 0.12 eV lower) and further off at other points. Here k is in the reciprocal axes of the conventional cell. Valleys with a barrier of under 15 meV between them count as one. Where two bands cross, the interpolation can make the crossing look like a valley.", "The sums count the calculated bands' states within 1.2 eV of the band edges, with BoltzTraP2's limit on the Fermi function's argument (fd._FD_XMAX) set to 60. For the second set, our script finds the mean squared velocity at each energy in bins of 0.005 meV, on up to eight randomly shifted k-meshes.", "BoltzTraP2 interpolated the bands from 203 k-points that symmetry leaves distinct, and misses further points near the edges by about 2 meV. The crystal's lattice planes lie up to 11.1 Å apart, so each k-point near a band edge was put on a line of 12 across the zone, at right angles to those planes. As a check, the sums were repeated with lines of half as many, and with a Fourier series that is smoother from one line to the next, each time with other random shifts. That changes the given tables of Seebeck coefficients and conductivities by 5% or less, with a coefficient's size taken as at least 86 μV/K and at most 500. Any that it changes by over 5%, or doesn't give, is null, as is an axis's coefficient wherever its conductivity is. So is any mass or power factor that rests on one, or itself changes by over 10%, or whose best doping isn't settled.", "The highest power factor is sought among the dopings of 10¹⁷ to 10²¹ per cm³ that give the coefficient the carriers' own sign, and leave the Fermi level within 0.5 eV of the gap. At 600 and 900 K it is still rising at one of those limits."]}, "run_times": {"this_property": ["r²SCAN+SOC single point with band energies, 4 runs (34 atoms, 18 k-points): from 53 s (bands at 32 k-points) to 3.5 min (bands at 79 k-points) on 16 vCPUs, summing to 9.3 min.", "BoltzTraP2, band interpolation and Boltzmann transport, 3 runs (34 atoms, 36 bands): from 34 s (104 irreducible k-points) to 37 s (203 irreducible k-points) on 4 vCPUs (AMD EPYC), summing to 1.8 min.", "BoltzTraP2, band interpolation and search for valleys (34 atoms, 36 bands, 51 irreducible k-points): 2 s on 4 vCPUs (AMD EPYC).", "Together these used 2.6 vCPU-hours."]}}